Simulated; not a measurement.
{"formula": "CsVF4", "space_group": "P2/c", "property": "altermagnetism and spin splitting", "method": {"name": "r²SCAN+U (U = 1 eV on V)", "program": "dft", "known_error": "Its classing of a given order agreed with a second analysis for all 137 antiferromagnets in our tests, so it is as sure as the calculated order and structure."}, "notes": ["These values belong to the calculated collinear order, which may well not be the real one, and another order would have others.", "The remaining notes are on the crystal's structure and ground state.", "In our tests on five chlorides and bromides, the gap in r²SCAN with a U was up to 1.5 eV too narrow. We have tested no fluoride, whose gap may be several eV too narrow.", "r²SCAN+U can choose the wrong magnetic order, or give one to a crystal that really has none.", "With a U, an order of the d orbitals can distort a crystal far more than it really does."], "caution": "The crystal's structure or ground state is in some doubt; see the notes after the results.", "values": {"is_altermagnet": false, "largest_spin_moment_within_a_sphere_μB": 1.5, "best_other_order_less_best_altermagnet_meV_per_magnetic_atom": -0.6}, "structure": {"cell": {"a": 7.757, "b": 6.568, "c": 10.971, "beta": 134.73}, "sites": [["Cs", "2e", 0, 0.4513, 0.25], ["Cs", "2f", 0.5, 0.5194, 0.25], ["V", "2a", 0, 0, 0], ["V", "2d", 0.5, 0, 0], ["F", "4g", 0.014, 0.2845, 0.9848], ["F", "4g", 0.2066, 0.0284, 0.2451], ["F", "4g", 0.2952, 0.0439, 0.5402], ["F", "4g", 0.4552, 0.2841, 0.987]], "relaxed_in": "r²SCAN+U (U = 1 eV on V)", "starting_structure": "a calculated one from the Materials Project"}, "ground_state": {"method": "r²SCAN+U", "program": "dft", "energy_above_hull_meV_per_atom": 0, "magnetic_order": "antiferromagnetic", "kind_of_order_is_decided_in_this_method": false}, "notes_on_the_results": {"notes": ["In the calculated order, spins are opposed in all of the V1–V2 pairs at 3.88 Å and in all at 3.90 Å. An element's sites are numbered as they come in the structure. The real crystal's pattern can be another.", "It isn't an altermagnet, since a translation takes one spin's atoms to the other's, which makes the two spins' bands the same at every k-point. Of the orders that were searched, the best altermagnet lies 0.6 meV per V higher. That compares the best order of each sort on the structure and k-points of the search's rougher runs, and so leaves out what each gains by relaxing.", "The remaining notes are on the crystal's structure and ground state.", "The crystal's structure is within 0.1 Å of space group Pmmn.", "The crystal's relaxation began in space group Pmmn with 24 atoms in the primitive cell, and didn't keep that symmetry.", "The magnetic order is undecided, since the lowest states are too close to rank with confidence."]}}